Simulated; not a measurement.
{"film": "amorphous In–Ga–Zn oxide (In:Ga:Zn = 3:2:1)", "defect": "none", "method": "Plane-wave PAW DFT in VASP 6.6.1, with the potentials In_d, Ga_d_GW, Zn, O and H, at 450 eV, in a periodic amorphous cell of about 72 metal atoms, made self-consistent at the one k-point (¼, ¼, ¼). Each run begins with a rough one in PBEsol, which in a charged cell gives a BRMIX warning, as it starts from neutral atoms. Every run is a single point at a structure that r²SCAN relaxed in our DFT code, in a cell that a learned potential had quenched. r²SCAN and LAK are meta-GGAs, and HSE06 is a screened hybrid. A shift is a core electron's binding energy, as XPS sees it, less its element's mean in the perfect cell. An initial-state shift has no hole, and is that of the depth of r²SCAN's 1s level, for the metals too. A shift with the hole comes from the cost in total energy of taking an electron from one atom's O 1s, In 3d, Ga 2p or Zn 2p shell and out of the cell, while the valence electrons relax, without spin, and the atoms and the other core electrons are held. That cost less the 1s level's depth is set against its mean over eight O, or two atoms of that metal, drawn at random from the perfect cell, and the difference is added to the initial-state shift. So a cell's drawn atoms of one element have the same mean shift in every method, and the methods' agreement on the metals is partly by construction. The crystals were relaxed in r²SCAN in VASP, and then run likewise. In, Ga and Zn count as bonded to O within 2.65, 2.35 and 2.5 Å, and to H within 2.45, 2.2 and 2.25, and H to O within 1.3.", "film's_making": "The film is modelled by 8 cubic, periodic and stoichiometric cells of 174 atoms, with no surface and no hydrogen of their own. A learned potential cooled each from a melt, at 10 K/ps from 1,900 to 700 K, at no pressure. r²SCAN relaxed the cells to zero pressure, though a cube keeps a shear stress of about 1 GPa, and aged them: it put a vacancy (neutral, and +2) or a proton at each O, or a hydride beside each metal atom, relaxed, undid that and relaxed again, and kept any form that was over 0.04 eV lower with no O–O or metal–metal bond. A wider search can still find lower ones. A sputtered or ALD film isn't made so, and its structure may differ.", "known_errors": "An initial-state shift can have the wrong sign beside a defect: in our first 450 or so defects, r²SCAN's hole added 0.4 to 1.0 eV at a hydroxyl, and took 0.3 to 1.0 eV from a metal with trapped electrons, 0.2 ± 0.1 from a hydride's metal and 0.1 ± 0.2 from an O beside a vacancy. Beside a charged defect that was alone, with no free carriers, the shifts would be roughly 0.2 eV higher for each positive charge and lower for each negative one, which can be 100% of them, and that isn't added. The few drawn atoms leave the zero of the shifts with a hole unsure by about 0.04 eV, or 8% of a shift of 0.5 eV. In five defects' cells, a cutoff of 600 eV or four k-points moved r²SCAN's shifts by at most 0.01 eV, or 2% of their mean size. Between gases, such shifts were within about 5% of those of PySCF with all electrons, though each metal had only two or three gases. No larger cell was tried, and no second code has repeated a film.", "lab_check": "Against hydroxyls' measured O 1s shifts in eight crystalline hydroxides and oxyhydroxides, r²SCAN's were 14% (0.16 eV) off on average, mostly too small, which passes our bar of 25%. LAK's and HSE06's were 12% off. In amorphous InGaZnO₄, ZnGa₂O₄ and ZnAl₂O₄, seven separations of O 1s from a metal's line, less the same in that metal's own oxide, were 92% (0.23 eV) off in r²SCAN, which misses that bar, though the sources themselves scatter by 0.1 to 0.3 eV. The shifts of metal–metal bonds in GaSe and InSe had the right sign and were 33% too small, but are too few for a test. No shift at a vacancy or a hydride was checked.", "series": "XPS shifts: perfect cells of amorphous In–Ga–Zn oxide (In:Ga:Zn = 3:2:1)", "cell": {"name": "cell 3", "atoms": "In36 Ga24 Zn12 O102", "side_Å": 12.99, "film's_density_g/cm³": 6.15}, "atoms": [{"line": "In 3d of atom 16", "neighbours": "O at 2.12, 2.12, 2.19, 2.22, 2.24 and 2.49 Å; nearest metal Ga at 3.13 Å", "initial-state_shift_in_r²SCAN_eV": 0.31, "shift_with_the_hole_eV": {"r²SCAN": 0.25, "LAK": 0.27, "HSE06": 0.26}}, {"line": "In 3d of atom 30", "neighbours": "O at 2.12, 2.14, 2.16, 2.18, 2.19 and 2.19 Å; nearest metal Ga at 2.95 Å", "initial-state_shift_in_r²SCAN_eV": -0.57, "shift_with_the_hole_eV": {"r²SCAN": -0.51, "LAK": -0.53, "HSE06": -0.52}}, {"line": "Ga 2p of atom 42", "neighbours": "O at 1.83, 1.83, 1.84 and 1.88 Å; nearest metal Ga at 2.91 Å", "initial-state_shift_in_r²SCAN_eV": -0.07, "shift_with_the_hole_eV": {"r²SCAN": -0.04, "LAK": -0.05, "HSE06": -0.04}}, {"line": "Ga 2p of atom 56", "neighbours": "O at 1.81, 1.83, 1.87 and 1.99 Å; nearest metal In at 3.04 Å", "initial-state_shift_in_r²SCAN_eV": 0.34, "shift_with_the_hole_eV": {"r²SCAN": 0.3, "LAK": 0.32, "HSE06": 0.31}}, {"line": "Zn 2p of atom 60", "neighbours": "O at 1.92, 1.97, 1.97 and 2.14 Å; nearest metal Zn at 2.98 Å", "initial-state_shift_in_r²SCAN_eV": -0.1, "shift_with_the_hole_eV": {"r²SCAN": -0.1, "LAK": -0.12, "HSE06": -0.1}}, {"line": "Zn 2p of atom 71", "neighbours": "O at 1.94, 1.94, 1.99 and 2.12 Å; nearest metal Ga at 3.03 Å", "initial-state_shift_in_r²SCAN_eV": 0.18, "shift_with_the_hole_eV": {"r²SCAN": 0.19, "LAK": 0.21, "HSE06": 0.19}}, {"line": "O 1s of atom 74", "neighbours_(and_how_many_O_each_metal_has)": "Ga at 1.84 Å (4 O), Ga at 1.86 Å (4 O), Zn at 2.13 Å (4 O), In at 2.62 Å (6 O)", "initial-state_shift_in_r²SCAN_eV": 0.43, "shift_with_the_hole_eV": {"r²SCAN": 0.53, "LAK": 0.52, "HSE06": 0.54}}, {"line": "O 1s of atom 85", "neighbours_(and_how_many_O_each_metal_has)": "Ga at 1.90 Å (4 O), Ga at 1.95 Å (5 O), In at 2.07 Å (6 O)", "initial-state_shift_in_r²SCAN_eV": -0.5, "shift_with_the_hole_eV": {"r²SCAN": -0.44, "LAK": -0.43, "HSE06": -0.45}}, {"line": "O 1s of atom 108", "neighbours_(and_how_many_O_each_metal_has)": "Ga at 1.88 Å (4 O), Ga at 2.02 Å (5 O), In at 2.28 Å (6 O), In at 2.49 Å (6 O)", "initial-state_shift_in_r²SCAN_eV": 0.13, "shift_with_the_hole_eV": {"r²SCAN": 0.05, "LAK": 0.07, "HSE06": 0.06}}, {"line": "O 1s of atom 112", "neighbours_(and_how_many_O_each_metal_has)": "Ga at 1.81 Å (4 O), In at 2.11 Å (5 O), In at 2.16 Å (6 O)", "initial-state_shift_in_r²SCAN_eV": -0.13, "shift_with_the_hole_eV": {"r²SCAN": -0.08, "LAK": -0.05, "HSE06": -0.08}}, {"line": "O 1s of atom 121", "neighbours_(and_how_many_O_each_metal_has)": "Ga at 1.84 Å (4 O), Ga at 1.92 Å (5 O), In at 2.08 Å (6 O)", "initial-state_shift_in_r²SCAN_eV": -0.41, "shift_with_the_hole_eV": {"r²SCAN": -0.28, "LAK": -0.29, "HSE06": -0.28}}, {"line": "O 1s of atom 133", "neighbours_(and_how_many_O_each_metal_has)": "In at 2.11 Å (6 O), In at 2.16 Å (6 O), Zn at 2.27 Å (5 O), In at 2.32 Å (6 O)", "initial-state_shift_in_r²SCAN_eV": -0.13, "shift_with_the_hole_eV": {"r²SCAN": -0.5, "LAK": -0.52, "HSE06": -0.49}}, {"line": "O 1s of atom 148", "neighbours_(and_how_many_O_each_metal_has)": "Ga at 1.88 Å (4 O), Ga at 1.88 Å (4 O), Ga at 2.05 Å (5 O)", "initial-state_shift_in_r²SCAN_eV": 0.27, "shift_with_the_hole_eV": {"r²SCAN": 0.4, "LAK": 0.41, "HSE06": 0.4}}, {"line": "O 1s of atom 170", "neighbours_(and_how_many_O_each_metal_has)": "Zn at 1.93 Å (4 O), Zn at 1.96 Å (5 O), Zn at 1.97 Å (4 O), In at 2.08 Å (5 O)", "initial-state_shift_in_r²SCAN_eV": 0.31, "shift_with_the_hole_eV": {"r²SCAN": 0.29, "LAK": 0.25, "HSE06": 0.27}}], "initial-state_shifts_of_all_its_atoms_in_r²SCAN_eV": {"In": {"atoms": 36, "standard_deviation": 0.26, "least": -0.57, "most": 0.59, "mean_by_neighbours,_where_three_or_more_have_them": {"the 13 with 5 O": -0.05, "the 23 with 6 O": 0.03}}, "Ga": {"atoms": 24, "standard_deviation": 0.18, "least": -0.48, "most": 0.34, "mean_by_neighbours,_where_three_or_more_have_them": {"the 14 with 4 O": 0.06, "the 10 with 5 O": -0.08}}, "Zn": {"atoms": 12, "standard_deviation": 0.19, "least": -0.34, "most": 0.37, "mean_by_neighbours,_where_three_or_more_have_them": {"the 9 with 4 O": 0.05, "the 3 with 5 O": -0.14}}, "O": {"atoms": 102, "standard_deviation": 0.31, "least": -0.72, "most": 0.74, "mean_by_neighbours,_where_three_or_more_have_them": {"the 20 with In2Ga": -0.13, "the 10 with In2Ga2": 0.41, "the 12 with In2GaZn": -0.05, "the 3 with In2Zn": -0.2, "the 5 with In3": -0.31, "the 9 with In3Ga": 0.03, "the 5 with In3Zn": -0.13, "the 6 with In4": -0.07, "the 9 with InGa2": -0.03, "the 3 with InGa2Zn": 0.16, "the 6 with InGaZn": 0.04, "the 4 with InGaZn2": 0.03}}}, "mean_binding_energy_of_O_1s_less_a_metal_line's,_less_the_same_in_its_crystalline_oxide_eV": {"In 3d, against In₂O₃": {"r²SCAN": 0.11, "LAK": 0.1, "HSE06": 0.1}, "Ga 2p, against β-Ga₂O₃": {"r²SCAN": -0.37, "LAK": -0.35, "HSE06": -0.38}, "Zn 2p, against ZnO": {"r²SCAN": -0.31, "LAK": -0.28, "HSE06": -0.28}}, "mean_seconds_for_one_hole_on_16_vCPUs,_with_the_last_two_starting_from_r²SCAN's_orbitals": {"the start in PBEsol": 275, "r²SCAN": 443, "LAK": 614, "HSE06": 2984}, "run_times": ["r²SCAN ground state, with core levels and field gradients, in VASP (174 atoms): 928 s on 16 vCPUs (AMD EPYC).", "single points with a core hole in r²SCAN, then LAK, then HSE06, in VASP, 14 runs (174 atoms): 2,528 to 7,070 s each on 16 vCPUs (AMD EPYC, Intel Xeon).", "LAK ground state, with core levels and field gradients, in VASP (174 atoms): 927 s on 16 vCPUs (AMD EPYC).", "HSE06 ground state, with core levels and field gradients, in VASP (174 atoms): 4,734 s on 16 vCPUs (AMD EPYC)."]}